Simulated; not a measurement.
{"step": "CH3CCN(CH3)CH3* → N(CH3)2* + CH3CC*", "face": "NiAl(110)", "about": "Part of a network of reactions for the thermal atomic layer deposition of NiAl on itself. The slab was cut from the crystal at rev-vdW-DF2's lattice (a = 2.881 Å), and is 6.2 Å thick, with its lowest 50% of atoms held and Al and Ni outermost. In rev-vdW-DF2 it had the lowest surface energy of 8 endings of 5 low-index faces that aren't polar, each in its smallest cell, at chemical potentials midway between those of the film's equilibria with its two neighbouring solids. In rev-vdW-DF2's tests of this slab with Cl, CO and an adatom, a finer k-mesh than the energies' moved an energy of adsorption by up to 0.02 eV (1.2%), a wider cell (where the site was the same) by 0.01 eV (1.1%), and more held layers by 0.04 eV (2.9%), where the percentages are of those energies' mean size.", "method": "Plane-wave PAW DFT in our DFT code. rev-vdW-DF2 made the structures and vibrations, from starts that learned potentials proposed, and r²SCAN+rVV10, optB88-vdW and RPBE are single points on those structures. optB88-vdW is close kin to rev-vdW-DF2, so their agreement shows little, and RPBE has no dispersion, so it binds large fragments too weakly. A star marks what is adsorbed. Each fragment is alone in its cell on a clean face, where a film that grows is crowded and rough. Energies are electronic, with no zero-point energy unless they say so. The slab is Al32Ni32, with its lowest 32 atoms held, in a cell of 0.94 nm² by 22.5 Å, with a dipole correction. Its k-mesh is 2×2 shifted for structures and 3×3 for energies, which are extrapolated from a Gaussian smearing of 0.2 eV. Each energy had a search for lower electronic states. rev-vdW-DF2's also tested for a magnet, and the other methods have spin only where it found one. Wavenumbers are with the slab held still, so by the reduced mass the stretch of a bond to one of its atoms is too low, by up to about half where that atom is much the lighter. Reactants and products are each at their lowest found, and apart, from runs that aren't among those timed here. Free molecules and solids were relaxed in rev-vdW-DF2 too, in cells and meshes of their own, and each method has one cutoff for them and the slab. Atoms count as bonded within 1.22 times the sum of their covalent radii plus 0.1 Å, and hollows of different stacking aren't told apart.", "search": "The learned potential PET-MAD began 18 scans and 40 guesses with the bonds half made, and refined the lowest, which it also tried at 24 other places. Another learned potential climbed from 32 copies of the lowest tops. DFT tried 1 of the lowest paths, and a lower one may exist. Moves between sites and conformers are taken to be faster than the step. One calculator jumped between all these structures, which is the likely cause of any warning on its trajectory's energy.", "known_errors": ["Against 15 barriers of small molecules on Ru, Rh, Ir and NiAl, derived from measurements (three are those of functionals that match molecular beams, one of them RPBE), the mean absolute error was 0.41 eV (46% of the mean size) in rev-vdW-DF2, 0.50 (55%) in r²SCAN+rVV10, 0.35 (39%) in optB88-vdW and 0.16 (18%) in RPBE. On average rev-vdW-DF2 put the 7 from the gas 0.56 eV (77%) too low, the 5 splittings on the surface 0.29 eV (31%) too low and the 3 recombinations 0.28 eV (22%) too high. In rev-vdW-DF2, 29 differences between them of over 0.2 eV (0.87 on average) were 58% off, and 86% had the right sign. So rev-vdW-DF2 missed our pass mark (0.2 eV and 25%, with differences under 50% off and 85% right in sign). RPBE met it. Trends between faces are barely tested. No measured case had a halogen, a precursor or a large ligand, or was on Mo or a silicide.", "A random 162 steps were searched again on PET-MAD alone, about three times as hard and from another seed. In rev-vdW-DF2 its top was over 0.1 eV lower (about 14% of a typical barrier) in 24, and that much higher in 11. Only 10 of the lower ones were converged saddles that lead to the products, and those were at most 0.5 eV lower.", "As a test of the program alone, VASP made r²SCAN+rVV10 single points on the same structures for 1099 steps of smaller fragments without spin. Its barriers differed from our DFT code's by a mean 0.004 eV (0.6% of their mean size), and by at most 0.03."], "outcome": "The top is a saddle that was converged on DFT's forces, with a negative curvature along its mode. DFT relaxations from its two sides gave the structures before and after it. Those could stop at 0.05 eV/Å, so either may be a shelf and no true minimum.", "top_above_the_reactants_eV": {"rev-vdW-DF2": 0.58, "r²SCAN+rVV10": 0.62, "optB88-vdW": 0.52, "RPBE": 0.49, "range": "0.13 eV, 24% of their mean size (0.10 eV without RPBE)"}, "top_above_the_free_molecule_eV": {"rev-vdW-DF2": -1.69, "r²SCAN+rVV10": -1.93, "optB88-vdW": -1.73, "RPBE": -0.27, "range": "1.66 eV, 118% of their mean size (0.24 eV without RPBE)", "signs": "agree"}, "reaction_energy_eV": {"rev-vdW-DF2": 0.06, "r²SCAN+rVV10": 0.06, "optB88-vdW": -0.03, "RPBE": 0.07, "range": "0.10 eV, of values near zero (0.09 eV without RPBE)", "signs": "too near zero to tell"}, "rates": {"about": "By transition-state theory, at kT/h over the highest in free energy of the top and the two sides, with no tunnelling, diffusion or count of equivalent paths. Where two fragments meet, a constant is per site, and is to be multiplied by both coverages. The adsorbate's atoms vibrate harmonically on a rigid slab, with imaginary modes and those under 50 cm⁻¹ raised to that, which understates the entropy of what is loosely bound.", "°C": [200, 300, 400], "forward": {"rev-vdW-DF2_zero_point_change_to_the_top_eV": -0.1, "rev-vdW-DF2_prefactor_over_the_top_at_300_°C_per_s": "3.2e+13", "log10_rate_constant_per_s": {"rev-vdW-DF2": [8.3, 9.3, 10.0], "r²SCAN+rVV10": [7.9, 8.9, 9.7], "optB88-vdW": [8.9, 9.8, 10.4], "RPBE": [9.2, 10.0, 10.6], "range": [1.3, 1.1, 0.9], "range_without_RPBE": [1.0, 0.9, 0.7]}}, "backward": {"rev-vdW-DF2_zero_point_change_to_the_top_eV": -0.01, "rev-vdW-DF2_prefactor_over_the_top_at_300_°C_per_s": "6.9e+12", "log10_rate_constant_per_s": {"rev-vdW-DF2": [7.4, 8.4, 9.1], "r²SCAN+rVV10": [7.0, 8.1, 8.8], "optB88-vdW": [7.1, 8.2, 8.9], "RPBE": [8.4, 9.2, 9.8], "range": [1.4, 1.1, 1.0], "range_without_RPBE": [0.4, 0.3, 0.3]}}, "from_the_gas": {"about": "Of an ideal gas that is trapped at every collision, and then either leaves or takes this step, on 15 sites a nm².", "collisions_per_site_and_s_at_10_Pa": [8900.0, 8000.0, 7400.0], "log10_chance_per_collision": {"rev-vdW-DF2": [0.0, 0.0, 0.0], "r²SCAN+rVV10": [0.0, 0.0, 0.0], "optB88-vdW": [0.0, 0.0, 0.0], "RPBE": [-3.1, -3.6, -3.9], "range": [3.1, 3.6, 3.9], "range_without_RPBE": [0.0, 0.0, 0.0]}}}, "in_rev-vdW-DF2": {"apart": {"CH3CCN(CH3)CH3*": "C to 1 Al and 1 Ni; C to 1 Al and 2 Ni; N to 1 Al", "N(CH3)2*": "N to 2 Al", "CH3CC*": "C to 1 Al and 2 Ni; C to 1 Al and 1 Ni"}, "along_the_path": {"before": {"eV_against_the_top_on_the_structures_mesh": -0.57, "parting_C6–N7_Å": 1.5, "bonded": "C to 1 Al and 1 Ni; C to 1 Al and 2 Ni; N to 1 Al"}, "top": {"eV_against_the_top_on_the_structures_mesh": 0.0, "parting_C6–N7_Å": 2.24, "bonded": "C to 1 Al and 1 Ni; C to 2 Al and 2 Ni; N to 1 Al"}, "after": {"eV_against_the_top_on_the_structures_mesh": -0.41, "parting_C6–N7_Å": 3.26, "bonded": "C to 1 Al and 1 Ni; C to 2 Al and 2 Ni; N to 1 Al and 1 Ni"}}, "at_the_top": {"bonds_to_the_slab_Å": {"C5–Al(s)": [2.07], "C5–Ni(s)": [2.1], "C6–Ni(s)": [1.89, 2.07], "C6–Al(s)": [2.24, 2.39], "N7–Al(s)": [1.91]}, "own_bonds_Å": {"C1–C5": 1.5, "C5–C6": 1.35, "N7–C8": 1.45, "N7–C12": 1.45}, "bader_charge_e": -1.68, "bader_charges_e": {"C1": 0.06, "C5": -0.64, "C6": -0.6, "N7": -1.2, "C8": 0.34, "C12": 0.34}, "work_function_eV": {"clean": 4.89, "with_it": 4.08}, "d_band_centre_of_the_bonded_atoms_when_clean_eV": -1.53, "largest_move_of_a_slab_atom_Å": 0.3, "wavenumbers_cm-1": "147i 76 103 108 130 138 189 200 226 250 269 285 294 348 369 500 534 911 914 972 1026 1028 1063 1100 1144 1204 1343 1373 1392 1406 1415 1421 1424 1429 1442 1506 2859 2863 2909 2916 2923 2941 2951 2985 3004", "structure_Å": "C1 0.00 0.00 2.89; H2 -0.35 1.04 2.84; H3 -0.66 -0.54 3.59; H4 1.02 0.00 3.31; C5 -0.04 -0.66 1.55; C6 0.25 -1.88 1.07; N7 1.85 -2.96 2.20; C8 1.19 -3.99 2.97; H9 1.87 -4.85 3.18; H10 0.82 -3.59 3.93; H11 0.32 -4.39 2.42; C12 2.78 -2.19 3.01; H13 3.71 -2.75 3.22; H14 3.07 -1.26 2.49; H15 2.32 -1.92 3.98; Al(s) -1.44 -0.56 0.04; Ni(s) 1.29 -0.51 -0.07; Al(s) 2.01 -3.02 0.29; Ni(s) -0.57 -3.10 -0.12"}}, "notes": ["No barrier was sought between the gas and its adsorbed state."], "run_times": ["a search for a fragment's poses with the learned potential PET-MAD (79 atoms): 501 s on 16 vCPUs (AMD EPYC).", "a search for a step's saddles with the learned potential PET-MAD (79 atoms): 445 s on 16 vCPUs (AMD EPYC).", "rev-vdW-DF2 search for a saddle and its ends in our DFT code, with the learned potential PET-MAD choosing the steps (79 atoms): 435 s on 16 vCPUs (AMD EPYC).", "rev-vdW-DF2 relaxation of a slab in our DFT code (64 atoms): 23 s on 16 vCPUs (AMD EPYC).", "rev-vdW-DF2 single point on a slab in our DFT code, with a search for lower electronic states, 3 runs (64 to 79 atoms): 11 to 244 s each on 16 vCPUs (AMD EPYC).", "r²SCAN+rVV10 single point on a slab in our DFT code, with a search for lower electronic states, 2 runs (64 to 79 atoms): 71 to 141 s each on 16 vCPUs (AMD EPYC).", "optB88-vdW single point on a slab in our DFT code, with a search for lower electronic states, 2 runs (64 to 79 atoms): 18 to 48 s each on 16 vCPUs (AMD EPYC).", "RPBE single point on a slab in our DFT code, with a search for lower electronic states, 2 runs (64 to 79 atoms): 17 to 36 s each on 16 vCPUs (AMD EPYC).", "searches for saddles and their ends with a learned potential, and not DFT (79 atoms): 21 s on one shared H100.", "rev-vdW-DF2 force constants of an adsorbate by finite differences in our DFT code, 3 runs (79 atoms): 425 to 526 s each on 16 vCPUs (AMD EPYC)."]}